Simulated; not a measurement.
{"formula": "Sr3Cu2O5", "space_group": "Immm", "property": "surface energy and band edges", "of": {"face": "(1 1 2)", "terminations": ["O, with Cu at 0.30 Å beneath it as cut", "SrO, with SrO at 0.62 Å beneath it as cut"]}, "method": {"name": "r²SCAN on a slab, with HSE06 for the band edges that are marked so", "program": "dft", "known_error": "Magnets with a gap are untested, and on ten faces of other crystals ionisation energies were on average 0.8 eV too low in r²SCAN and 0.4 eV off in HSE06, and up to 1.7 and 1.1 too low."}, "notes": ["Those differ slightly, which adds to the error of any difference between the runs, and can by itself fail a check.", "The slab was started in the crystal's magnetic order, and no other was tried at the face.", "The band edges are the crystal's own, and leave out the face's states in the gap, which either side may hold.", "The moments are sizes, for each element's outermost atoms, however deep those lie. Each is within a sphere whose radius is about 0.4 of its atom's shortest bond, so a change in that bond at the face changes the value by that alone.", "The cut breaks 18.1 Sr–O (2.54 to 2.62 Å) and 5.4 Cu–O (1.95 to 1.96 Å) bonds per nm², for the two new faces together.", "The slab's two sides differ, so its energy and stress are their means, and any pair of numbers is in the order of the terminations.", "The slab's atoms weren't shaken in DFT, so any distortion that orders the orbitals at the face may have been missed. In our tests with a U on six faces whose ions have a choice of orbitals, shaking lowered two surface energies, by 12 and 23%.", "The slab is bare and stoichiometric. A learned potential (PET-OMat) chose its cut and starting positions, from which r²SCAN relaxed it, with its middle held. A reconstruction may have been missed.", "The remaining notes are on the crystal's structure and ground state.", "r²SCAN can choose the wrong magnetic order, or give one to a crystal that really has none."], "caution": "The crystal's structure or ground state is in some doubt; see the notes after the results.", "structure": {"cell": {"a": 3.483, "b": 3.917, "c": 20.451}, "sites": [["Sr", "2a", 0, 0, 0], ["Sr", "4i", 0, 0, 0.186], ["Cu", "4i", 0, 0, 0.4043], ["O", "2c", 0.5, 0.5, 0], ["O", "4i", 0, 0, 0.3091], ["O", "4j", 0.5, 0, 0.0954]], "relaxed_in": "r²SCAN", "starting_structure": "a calculated one, made by putting other elements into a structure from the Materials Project or the Crystallography Open Database and relaxing it with the learned potential PET-OMat", "slab": {"atoms": 80, "thickness_A": 20.2, "surface_cell": {"a": 5.24, "b": 10.56, "gamma": 91.7}}}, "values": {"mean_surface_energy_J_per_m2": 1.15, "ionisation_energy_eV": [4.94, 3.55], "electron_affinity_eV": [4.0, 2.61], "ionisation_energy_hse06_eV": [5.89, 4.27], "electron_affinity_hse06_eV": [3.03, 1.42], "filled_surface_states_above_valence_top_eV": 0.21, "empty_surface_states_below_conduction_bottom_eV": 0.27, "mean_tensile_surface_stress_averaged_over_directions_N_per_m": 0.4, "outer_atoms_move_out_from_slab_middle_A": [{"O": -0.27}, {"O": -0.2, "Sr": -0.1}], "moment_within_spheres_of_topmost_atoms_μB": [{"Cu": 0.0}, {"Cu": 0.24}], "their_moment_within_spheres_in_the_crystal_μB": [{"Cu": 0.47}, {"Cu": 0.47}]}, "ground_state": {"method": "r²SCAN", "program": "dft", "energy_above_hull_meV_per_atom": 3, "magnetic_order": "antiferromagnetic"}, "notes_on_the_results": {"notes": ["Another cut of this face gives 1.06 J/m², as the mean of its two sides.", "The remaining notes are on the crystal's structure and ground state.", "Without a U, the gap in r²SCAN of a compound with moments on an open d shell can be several times too narrow."]}, "run_times": {"this_property": ["The learned potential PET-OMat, first guess at the structure, which DFT may not use (20 atoms): 10 s on 4 vCPUs (AMD EPYC).", "The learned potential PET-OMat, screening and relaxations of candidate slabs, 4 runs: from 53 s (at most 96 atoms, 1 face) to 4.4 min (at most 200 atoms, 4 faces) on 16 vCPUs, summing to 9.1 min.", "r²SCAN relaxation in a fixed cell, 10 runs (spin-polarised, cell with vacuum): from 32 s (40 atoms, 25 k-points, 3 steps) to 6.6 min (80 atoms, 15 k-points, 6 steps) on 16 vCPUs (AMD EPYC), summing to 34 min.", "r²SCAN single point, 20 runs (spin-polarised): from 12 s (20 atoms, 126 k-points) to 5.1 min (80 atoms, 18 k-points, cell with vacuum) on 16 vCPUs, summing to 38 min.", "r²SCAN single point with band energies, 6 runs (spin-polarised): from 16 s (20 atoms, 72 k-points, bands at 1 k-point) to 7.8 min (80 atoms, 18 k-points, bands at 22 k-points, cell with vacuum) on 16 vCPUs, summing to 28 min.", "r²SCAN single point with band energies (20 atoms, 36 k-points, bands at 1 k-point, spin-polarised): 15 s on 4 vCPUs (AMD EPYC).", "HSE06 single point with band energies (20 atoms, 36 k-points, bands at 4 k-points, spin-polarised): 66 s on 16 vCPUs (AMD EPYC).", "HSE06 single point, 2 runs (40 atoms, spin-polarised, cell with vacuum): 55 min (8 k-points) and 68 min (16 k-points) on 16 vCPUs (AMD EPYC).", "HSE06 single point, 2 runs (60 atoms, 8 k-points, spin-polarised, cell with vacuum): 86 to 89 min each on 32 vCPUs (AMD EPYC).", "r²SCAN single point, 2 runs (spin-polarised, cell with vacuum): 3.6 min (60 atoms, 8 k-points) and 23 min (80 atoms, 18 k-points) on 16 vCPUs (AMD EPYC).", "HSE06 single point, unfinished (80 atoms, 4 k-points, spin-polarised, cell with vacuum): 5.0 h on 32 vCPUs (AMD EPYC).", "Together these used 322 vCPU-hours.", "These runs were for 5 cuts of its faces together."]}}